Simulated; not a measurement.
{"formula": "La4Ge2Sb", "space_group": "I-42d", "property": "Mössbauer parameters", "of": {"nucleus": "121Sb"}, "method": {"name": "r²SCAN", "program": "dft", "known_error": "In our tests its isomer shifts missed 16 measured ones by 0.5 mm/s on average, and its quadrupole couplings missed 83 measured ones of various elements, three of them Sb's, by 10% in the median."}, "notes": ["The parameters are for atoms at rest. Velocities are for the γ ray of 37.13 keV. The coupling is eQVzz, for the ground level's tabulated quadrupole moment Q of −543 mb (Stone, IAEA, INDC(NDS)-0833, 2021).", "The hyperfine field rests on the calculated magnetic order, leaves out its orbital and dipolar parts, and isn't given as a value. At Sb in Pd₂MnSb it was 15% too large (Phys. Rev. C 13, OSTI 7362589).", "The isomer shift is against InSb, from the density at the nucleus by a straight line that is fitted to the measured shifts of 16 sites. In our tests that line put InSb itself at +0.47 mm/s, and not at zero. How well it ranks similar crystals hasn't been tested.", "Spin–orbit coupling is left out, which can move the gradients at and beside Sb. In our tests it moved some heavy elements' by next to nothing, and Bi's in Bi₂Se₃ by over half.", "The gradients are those of the magnetic state, whose order, uneven filling of the orbitals or slight distortion can give a site a gradient or an asymmetry that the structure's symmetry forbids."], "caution": "The crystal's structure or ground state is in some doubt; see the notes after the results.", "structure": {"cell": {"a": 9.552, "c": 9.432}, "sites": [["La", "16e", 0.0675, 0.1762, 0.3155], ["Ge", "8d", 0.3704, 0.25, 0.125], ["Sb", "4a", 0, 0, 0]], "relaxed_in": "r²SCAN", "starting_structure": "a calculated one from the Alexandria database"}, "values": {"sites": {"Sb": {"isomer_shift_mm_per_s": 1.19, "quadrupole_coupling_mm_per_s": -3.07, "Vzz_1e21_V_per_m2": 7.0, "asymmetry": 0, "Vzz_axis": "along c", "contact_hyperfine_field_T": null}}}, "ground_state": {"method": "r²SCAN", "program": "dft", "energy_above_hull_meV_per_atom": 8, "magnetic_order": "ferromagnetic", "kind_of_order_is_decided_in_this_method": false}, "notes_on_the_results": {"notes": ["At Sb the calculation gives a contact hyperfine field of −1.8 T, counted as positive along the crystal's net spin moment.", "By Löwdin's projections, Sb's valence shell holds 1.51 s and 3.82 p electrons, of which the p orbital along the axis of Vzz holds 1.26 electrons, and the two across it 1.28 each on average. These counts move charge from anions to cations, so they compare only between sites with like neighbours, and to about 0.03 electron. In our tests an imbalance of under 0.2 electron followed the gradient poorly. In a few test crystals an s electron was worth about −19 mm/s of shift, and a p electron +1.", "The remaining notes are on the crystal's structure and ground state.", "The magnetic order is undecided, since the lowest states are too close to rank with confidence. DFT often gives a metal weak moments that the real one lacks, so this one's may not be real."]}, "run_times": {"this_property": ["r²SCAN single point with electric field gradients, 2 runs (14 atoms, spin-polarised): 64 s (6×6×6 k-mesh) and 98 s (8×8×8 k-mesh) on 16 vCPUs (AMD EPYC).", "r²SCAN single point (14 atoms, 6×6×6 k-mesh, spin-polarised): 82 s on 16 vCPUs (AMD EPYC).", "Together these used 65 vCPU-minutes."]}}